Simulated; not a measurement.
{"title": "Electromigration: the electrons' wind on dissolved Zn as it jumps into a vacancy of Au", "method": "Plane-wave PAW DFT, at 570 eV with a Fermi–Dirac smearing of 0.1 eV and no spin–orbit coupling, in a cell of 64 sites at the cold lattice. r²SCAN relaxed this named jump's ends, from shaken starts, and its path, by a nudged elastic band of five images, and searched its start and top for lower electronic states. Other routes through the crystal weren't searched here. On a spline through that band, and with no further relaxation, 9 images (half of them by symmetry) gave self-consistent Hamiltonians on 4×4×4 k-points, which the program projected on s, p and d orbitals on 2×2×2. The highest energy is that of a parabola through the top three. The wind is from our own script, and not from that program. It sets each Hamiltonian into the infinite crystal, solves for the scattered waves at the Fermi level (broadened by 0.06 eV) to all orders, fills them as a current would with one relaxation time for all, and sums their work on the atom and its yielding neighbours. Between images it interpolates the Hamiltonians by a cubic, and takes more points of that wherever the force peaks. PBEsol, RPBE and LAK take the same path, scaled to each one's own volume of the crystal, and start from the same spin state. This is a jump in the bulk, whereas atoms in a thin line mostly move along its boundaries and faces. LAK's energies aren't given.", "our tests": "From cells of 64 sites to ones of 108 or 125, r²SCAN's K changed by 1 to 11% for the own atoms of Al, Cu and Mo, by 9 µΩ·cm (over half of a value near zero) for Rh's, and by 40% for Ni in NiAl. From about 100 sites to twice as many, it changed by 7% for that jump and by 4% for one of Al in CuAl2. Twice as many images changed it by 2% or less for Mn in Cu and Nb in Al3Nb, by 3 and 12 µΩ·cm (17% and nearly all, of values near zero) for Ir in IrAl and Rh in RhSi, and by 6 to 48% for Co in Cu, Rh, Ir, W and Co2Si, whose electronic state seems to switch on the way. A band of 11 images changed it by at most 5% in five crooked jumps, and twice the broadening raised Mo's by 11%. On unrelaxed jumps in PBEsol, a rough second route through the program's own linear response gave the force at the top within about 15% in Cu and Al and 35% in Mo. The single relaxation time is untested, and matters most where electrons and holes nearly cancel.", "lab check": "This method missed its lab check. Against 14 firmly measured effective charges times resistivities, nearly all in noble or simple metals, the main method had the wrong sign in 1 (sodium, whose cold cell distorted), and erred by a factor of 1.7 on average, with a wrong sign counted as tenfold. Against 14 less certain ones it had the wrong sign in 4, and the factor was 3.3. In transition metals its sign was wrong in 3 of 4. Most measurements include the direct force, and laboratories differ severalfold. We found none for Ru, Mo, Rh, Ir, W or a compound.", "host": {"formula": "Au", "structure": "fcc", "space group": "Fm-3m (225)", "a, b and c in r²SCAN, Å": [4.124, 4.124, 4.124]}, "jump": {"sites": "from the Au site to another", "length, Å": 2.92, "in units of a, b and c": [0.0, 0.5, 0.5]}, "result": {"about": "K is the current's work over the whole jump, divided by the jump's length, the charge e and the current density. It's negative where the atom is pushed along the electrons' flow, towards the anode, and K over the metal's resistivity is the wind's part of this jump's effective charge Z*. The field's direct force isn't in it. An element's measured Z* combines all the jumps that carry it through the crystal, and a solute's also has the flow of vacancies around it.", "the wind's coefficient K, in µΩ·cm, for a current along the jump": {"r²SCAN": -79, "PBEsol": -65, "RPBE": -91, "LAK": -118}, "K with the Fermi level 0.05 eV lower and higher, in r²SCAN": [-78, -80], "direction": "As calculated, with the current along the jump, the wind pushes it along the electrons' flow in each method, and their range is 60% of their mean.", "the size of its mean force at 10 MA/cm², in r²SCAN, eV/µm": 0.079, "the highest energy over the start, with no current, eV": {"r²SCAN": 0.21, "PBEsol": 0.32, "RPBE": 0.21}, "rates": {"about": "The common logarithm of (kT/h) exp(−E/kT), per second, for this jump once the vacancy is there, with the highest energy as E. The prefactor is assumed, so it may be a power of ten or two off. In our tests, larger cells changed such barriers by up to 7%, or by up to about 2.5 powers of ten at 105 °C.", "105 °C": {"r²SCAN": 10.1, "PBEsol": 8.6, "RPBE": 10.1}, "400 °C": {"r²SCAN": 11.6, "PBEsol": 10.8, "RPBE": 11.6}}}, "along the path, in r²SCAN": {"the atom's progress along the jump at each image, Å": [0.07, 0.4, 0.74, 1.1, 1.46, 1.82, 2.18, 2.52, 2.84], "energy at each image, eV": [0.0, 0.05, 0.13, 0.19, 0.22, 0.19, 0.13, 0.05, 0.0], "K in each stretch between images, µΩ·cm": [-47, -73, -98, -111, -111, -98, -73, -47], "its nearest atoms in r²SCAN, Å": {"at the start": ["2 Au at 2.77", "2 Au at 2.78", "2 Au at 2.87", "3 Au at 2.91", "1 Au at 2.92", "1 Au at 2.93"], "at the top": ["2 Au at 2.54", "2 Au at 2.55"]}, "the whole defect's resistivity, µΩ·cm per at.%": {"by our script, with Ziman's formula, along the jump": {"at the start": 2.5, "at the middle image": 3.81}, "at the start, as a mean over directions": {"by that formula": 2.55, "by the program's own solver, in r²SCAN": 2.4}}}, "series": ["The electrons' wind on dissolved Zn in conductors for wiring", "The electrons' wind on atoms that jump 2.92 Å into a vacancy of Au"], "structures, in r²SCAN": {"crystal": {"primitive vectors, Å": [[0.0, 2.0622, 2.0622], [2.0622, 0.0, 2.0622], [2.0622, 2.0622, 0.0]], "atoms, Å": ["Au 0 0 0"], "supercell, in primitive vectors": [[4, 0, 0], [0, 4, 0], [0, 0, 4]]}, "the jump's two sites, Å": [[0.0, 0.0, 0.0], [0.0, 2.0622, 2.0622]], "the atom and its nearest at the start, from its first site": ["Zn 0.003 0.051 0.052", "Au 1.952 2.024 0.054", "Au -1.948 0.057 2.024", "Au 1.955 0.052 2.028", "Au -1.954 2.03 0.049", "Au 0 -2.023 2.032", "Au 0.001 2.03 -2.025", "Au 2.038 0.005 -2.026", "Au 2.039 -2.029 0.008", "Au -2.038 -2.027 0.008", "Au -2.04 0.007 -2.03", "Au -0.001 -2.019 -2.019", "Au 0.001 0.046 4.096", "Au 0.001 4.096 0.044", "Au 4.111 0.007 0.009", "Au -4.11 0.009 0.006", "Au -0.003 -4.129 0", "Au 0.001 0 -4.128"], "the atom and its nearest at the top, from its first site": ["Zn 0 1.031 1.032", "Au 2.101 2.044 0.014", "Au -2.101 0.018 2.048", "Au 2.102 0.011 2.049", "Au -2.102 2.051 0.013", "Au -0.002 -1.952 1.98", "Au -0.001 0.086 4.015", "Au 0.001 1.976 -1.953", "Au 0.002 4.015 0.082", "Au -2.05 -2.021 -0.005", "Au 2.05 4.083 2.067", "Au 2.051 2.066 4.086", "Au -2.052 2.07 4.084", "Au -2.05 4.085 2.068", "Au 2.052 -0.008 -2.022", "Au 2.05 -2.023 -0.006", "Au -2.051 -0.004 -2.024", "Au 0 4.063 4.063", "Au 0 -2 -2.001"]}, "run_times": ["r²SCAN relaxation of the perfect crystal (1 atoms): 6 s on 8 vCPUs (AMD EPYC).", "r²SCAN relaxations and nudged elastic band in the DFT code (63 atoms): 2,985 s on 16 vCPUs (Intel Xeon 6975P-C).", "r²SCAN single points along a jump, with their models in local orbitals, in the DFT code (63 atoms): 1,081 s on 16 vCPUs (Intel Xeon 6975P-C).", "PBEsol stresses of the perfect crystal, for its volume, in the DFT code (1 atoms): 8 s on 8 vCPUs (AMD EPYC).", "PBEsol single points along a jump, with their models in local orbitals, in the DFT code (63 atoms): 710 s on 16 vCPUs (Intel Xeon).", "RPBE stresses of the perfect crystal, for its volume, in the DFT code (1 atoms): 7 s on 8 vCPUs (AMD EPYC).", "RPBE single points along a jump, with their models in local orbitals, in the DFT code (63 atoms): 607 s on 16 vCPUs (Intel Xeon).", "LAK stresses of the perfect crystal, for its volume, in the DFT code (1 atoms): 8 s on 8 vCPUs (AMD EPYC).", "LAK single points along a jump, with their models in local orbitals, in the DFT code (63 atoms): 1,191 s on 16 vCPUs (Intel Xeon).", "r²SCAN residual resistivity in the DFT code (63 atoms): 175 s on 16 vCPUs (AMD EPYC 9755)."]}